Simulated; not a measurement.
{"formula": "Cs2ZnMnF6", "space_group": "Fm-3m", "property": "altermagnetism and spin splitting", "method": {"name": "r²SCAN+U (U = 1.7 eV on Mn)", "program": "dft", "known_error": "Its classing of a given order agreed with a second analysis for all 137 antiferromagnets in our tests, so it is as sure as the calculated order and structure."}, "notes": ["The remaining notes are on the crystal's structure and ground state.", "In our tests on five chlorides and bromides, the gap in r²SCAN with a U was up to 1.5 eV too narrow. We have tested no fluoride, whose gap may be several eV too narrow.", "r²SCAN+U can choose the wrong magnetic order, or give one to a crystal that really has none."], "caution": "The crystal's structure or ground state is in some doubt; see the notes after the results.", "values": {"is_altermagnet": false, "largest_spin_moment_within_a_sphere_μB": 4.33}, "structure": {"cell": {"a": 8.544}, "sites": [["Cs", "8c", 0.25, 0.25, 0.25], ["Zn", "4a", 0, 0, 0], ["Mn", "4b", 0.5, 0.5, 0.5], ["F", "24e", 0.2449, 0, 0]], "relaxed_in": "r²SCAN+U (U = 1.7 eV on Mn)", "starting_structure": "a calculated one from the Alexandria database"}, "ground_state": {"method": "r²SCAN+U", "program": "dft", "energy_above_hull_meV_per_atom": 22, "magnetic_order": "antiferromagnetic"}, "notes_on_the_results": {"notes": ["In the calculated order, spins are opposed in 2/3 of the Mn–Mn pairs at 6.04 Å and in none at 8.54 Å. The real crystal's pattern can be another.", "It isn't an altermagnet, since a translation takes one spin's atoms to the other's, which makes the two spins' bands the same at every k-point. None of the orders that were searched is one.", "The remaining notes are on the crystal's structure and ground state.", "Another structure of this formula, one built by analogy with a form of Cs₂NiMnF₆, in space group R3m, lies 22 meV per atom below the crystal."]}}